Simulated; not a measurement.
{"formula": "Na3Si3N5", "space_group": "P-1", "property": "effective masses", "method": {"name": "r²SCAN without spin–orbit coupling or phonons, as the bare bands' conductivity masses, averaged over each edge's carriers at 300 K", "program": "The DFT code and BoltzTraP2 26.3.1", "known_error": "We have no test on bands as narrow as its holes', whose masses depend strongly on the functional, and whose real carriers often hop as small polarons, while in our tests the electrons' masses of 12 semiconductors were 8% off HSE06's."}, "notes": ["A carrier's mass is the harmonic mean over directions.", "The distance to the next band is the least at one k-point, among the states within 0.1 eV of the edge.", "Coordinates of k are in the reciprocal axes of the conventional cell.", "The remaining notes are on the crystal's structure and ground state.", "The gap in r²SCAN is typically 20 to 30% too narrow, by our tests."], "values": {"electron_mass_mₑ": 0.44, "electron_masses_by_direction_mₑ": {"at 23° from the normal to the bc plane": 0.38, "at 8° from [11−1]": 0.47, "at 12° from [011]": 0.48}, "electron_density_of_states_mass_mₑ": 0.43, "effective_density_of_conduction_states_at_300_K_per_cm3": 7.1e+18, "conduction_bottom_at": "Γ", "distance_to_the_next_conduction_band_eV": 1.59, "hole_mass_mₑ": 3.0, "hole_masses_by_direction_mₑ": {"at 17° from b": 2.1, "at 9° from the normal to the bc plane": 3.0, "at 4° from c": 5.5}, "hole_density_of_states_mass_mₑ": 4.9, "effective_density_of_valence_states_at_300_K_per_cm3": 2.7e+20, "valence_top_at": "near k = (−0.18, 0.38, 0.2)", "distance_to_the_next_valence_band_eV": 0.18}, "structure": {"cell": {"a": 5.314, "b": 6.717, "c": 7.907, "alpha": 108.32, "beta": 97.86, "gamma": 97.75}, "sites": [["Na", "2i", 0.1482, 0.3345, 0.3953], ["Na", "2i", 0.1551, 0.1182, 0.7185], ["Na", "2i", 0.3346, 0.9299, 0.1194], ["Si", "2i", 0.1927, 0.4559, 0.084], ["Si", "2i", 0.3994, 0.6121, 0.7879], ["Si", "2i", 0.4187, 0.8185, 0.4784], ["N", "2i", 0.1377, 0.5509, 0.8976], ["N", "2i", 0.2771, 0.0156, 0.4251], ["N", "2i", 0.2947, 0.7038, 0.6225], ["N", "2i", 0.3334, 0.2374, 0.0445], ["N", "2i", 0.4309, 0.6104, 0.2747]], "relaxed_in": "r²SCAN", "starting_structure": "a calculated one from the Materials Project"}, "ground_state": {"method": "r²SCAN", "program": "dft", "energy_above_hull_meV_per_atom": 55, "magnetic_order": "none"}, "run_times": {"this_property": ["r²SCAN single point with band energies, 5 runs (22 atoms, 45 k-points): from 11 s (bands at 122 k-points) to 17 s (bands at 320 k-points) on 16 vCPUs (Intel Xeon), summing to 71 s.", "r²SCAN single point with band energies (22 atoms, 45 k-points, bands at 1 k-point): 20 s on 4 vCPUs (Intel Xeon).", "BoltzTraP2, band interpolation and Boltzmann transport (22 atoms, 4 bands, 618 irreducible k-points): 11 s on 4 vCPUs (AMD EPYC).", "Together these used 21 vCPU-minutes."]}}